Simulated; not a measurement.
{"formula": "KNiP3O9", "space_group": "R3", "property": "orbital make-up of the electronic states", "method": {"name": "r²SCAN+U (U = 2.4 eV on Ni), with Löwdin's projections of the states", "program": "our DFT code", "known_error": "In our tests on eleven compounds of Cr to Ni, VASP's U, which acts on other orbitals than our DFT code's, gave the d states 1 to 9 points more of the valence edge, in one made the lowest empty state another band's, and moved the d states' centre up by up to 0.4 eV and the anion's p down by up to 0.6 in the five where those were compared, while another choice of orbitals often changes a share by 10 to 60% of itself."}, "notes": ["Our DFT code projects the states on free atoms' orbitals, made orthogonal by Löwdin's method, and our own script averages over energy, so counts and shares are approximate.", "A shell's centre is the mean energy of the middle 80% of its filled states, over all its element's atoms, and its marks are the means around their 10% and 90% points. Its count includes its share of the bonds, so a formally empty shell has one too.", "Energies are from the valence-band top, and states are counted down to −12 eV, or −17 for K 3p. A shell may have gaps between its marks, so its centre is a mean and needn't be a level. Weight in a distant band can pull a mark far out, and the centre too.", "The U lowers the filled states of the shell that it acts on and raises the empty ones, so these figures depend on its size.", "The shares of the highest filled and the lowest empty state are means over any states that are degenerate with them. Those within 0.3 eV can differ, since a flatter band nearby can outweigh that state.", "The rest of the states lies in shells that aren't named, such as most elements' outer s, or in no orbital, as between the atoms. Most metals' empty p shells aren't projected on, so their neighbours' counts and shares take in part of that weight.", "The remaining notes are on the crystal's structure and ground state.", "In our tests on oxides of divalent Mn or Ni, the gap in r²SCAN with a U was mostly too narrow, by up to 1.8 eV.", "r²SCAN+U can choose the wrong magnetic order, or give one to a crystal that really has none."], "caution": "Some of these results are doubtful; see the notes after them.", "structure": {"cell": {"a": 10.107, "c": 6.968}, "sites": [["K", "3a", 0, 0, 0], ["Ni", "3a", 0, 0, 0.4922], ["P", "9b", 0.1051, 0.7615, 0.3592], ["O", "9b", 0.0538, 0.7016, 0.5742], ["O", "9b", 0.0778, 0.89, 0.316], ["O", "9b", 0.1881, 0.0732, 0.6671]], "relaxed_in": "r²SCAN+U (U = 2.4 eV on Ni)", "starting_structure": "a measured one from the Crystallography Open Database"}, "values": {"filled_shells": {"K 3p": {"electrons_per_atom": 6.0, "centre_eV": -10.83, "lower_mark_eV": -10.9, "upper_mark_eV": -10.7}, "Ni 3d": {"electrons_per_atom": 8.2, "centre_eV": -1.61, "lower_mark_eV": -4.4, "upper_mark_eV": -0.1}, "P 3p": {"electrons_per_atom": 1.1, "centre_eV": -5.79, "lower_mark_eV": -10.1, "upper_mark_eV": -1.8}, "O 2p": {"electrons_per_atom": 5.0, "centre_eV": -3.15, "lower_mark_eV": -7.4, "upper_mark_eV": -0.7}}, "shares_within_0.3_eV_of_the_valence_band_top_percent": {"O 2p": 57, "Ni 3d": 40, "P 3p": 1, "the rest": 2}, "shares_within_0.3_eV_of_the_conduction_band_bottom_percent": {"Ni 3d": 85, "O 2p": 7, "P 3p": 3, "the rest": 5}, "shares_of_the_highest_filled_state_percent": {"O 2p": 50, "Ni 3d": 48, "P 3p": 1, "the rest": 1}, "shares_of_the_lowest_empty_state_percent": {"Ni 3d": 86, "O 2p": 5, "P 3p": 2, "the rest": 6}, "other_spins_edge_below_the_valence_band_top_eV": 0.01, "other_spins_edge_above_the_conduction_band_bottom_eV": 0.68, "top_and_bottom_have_opposite_spins": false}, "ground_state": {"method": "r²SCAN+U", "program": "our DFT code", "energy_above_hull_meV_per_atom": 0, "magnetic_order": "ferromagnetic", "kind_of_order_is_decided_in_this_method": false}, "notes_on_the_results": {"notes": ["What a shell has below the lowest energy that is counted, as in the 2s bands of N, O and F, is left out, so its count can be short. That limit may run through a band here, so the marks and centres of P 3p may depend on it.", "The highest energy at which K 3p holds most of the states is −10.68 eV, with no empty range between that and the next filled states.", "The remaining notes are on the crystal's structure and ground state.", "The magnetic order is undecided, since the lowest states are too close to rank with confidence."]}, "run_times": {"this_property": ["Our DFT code, r²SCAN+U single point with density of states (14 atoms, 5×5×5 k-mesh, 10×10×10 k-mesh for the density of states, spin-polarised): 47 s on 16 vCPUs (AMD EPYC)."]}}